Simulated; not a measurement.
{"property": "migration barrier of a dopant or an impurity", "host": "La2O3", "host_structure": "hexagonal", "guest": "B", "defect": "interstitial B", "charge": -1, "unpaired_electrons": 2, "choice_of_charge": "A rough first look in r²SCAN tried the charges +3, +1 and −1. This one was taken as the lowest of those over part of the gap. It needn't be the stable one at a given Fermi level.", "definition": "The highest point of the lowest path that was found on which the guest can travel without end in at least one direction, counted from the defect's lowest form (a form is a relaxed local minimum), at a fixed charge and spin. As for diffusion in equilibrium, the path needn't pass through that form, though a guest that starts there has to get out of it first. The guest may take a host atom's site while that atom stays beside it (within 3.3 Å for the lowest form, unless the path has a lower one, and about 4.7 Å on the way, or 0.3 Å more in the larger cell). It leaves out the energy to form the defect, and any trapping at others.", "method": "Plane-wave PAW DFT in our DFT code, on the host's r²SCAN lattice, with the supercell fixed and all atoms free. Forms were relaxed from many starts and joined by climbing-image elastic bands, in r²SCAN at 420 eV, in 90 sites with one mean-value k-point. The search then went on from its low forms and hops in 240 sites with the Γ point. In all it took 376 relaxations and 303 bands in r²SCAN. r²SCAN's barrier is from single points on the deciding structures, at 520 eV with one mean-value k-point. HSE06's adds to each of those the change from r²SCAN to HSE06 in the 90-site cell, where both relaxed the forms and the bands. HSE06 had no search of its own. The number of unpaired electrons was held, and a path on which it changes could be lower. A charged cell has a uniform background, and no correction, which would nearly cancel in a barrier. There is no zero-point, thermal, spin–orbit or added dispersion term.", "known_errors": "Against measured barriers of interstitials, r²SCAN missed 13 in covalent semiconductors, mostly silicon, by 0.11 eV on average (at worst 0.75 too low); 5 of H, Li and He in TiO₂, SnO₂ and In₂O₃ by 0.42 eV on average (at worst 1.15 too low); and 10 loosely measured ones, most in nitrides, by 0.43 eV on average (at worst 1.15 too low). HSE06 did about as well. None was of a halogen or in HfO₂, ZrO₂ or Al₂O₃, and a measured barrier can include trapping or be along a harder direction. The search can miss a lower form or path. A second one, with other random starts and twice the effort, moved 3 of 97 barriers by over 0.1 eV. VASP, on the same structures, came within 0.02 eV of 18 r²SCAN barriers of closed-shell defects in hosts with a gap, on average, and 0.11 at worst.", "doubts": ["Some of these results are doubtful; see the notes after them."], "migration_barrier_eV": {"r2SCAN": 1.61, "HSE06": 1.91}, "r2SCAN_barrier_is_for_travel": "within the (0 0 1) plane", "directions": {"about": "These are r²SCAN's as relaxed, and those by extent count from form A. Directions and planes are in the conventional cell, and stand for their equivalents, which together may span more dimensions than one path does. All but the lowest had a lighter search, and so are upper bounds.", "r2SCAN_barriers_by_extent_of_travel_eV": {"within the (0 0 1) plane": 1.61}}, "path": {"about": "Structures and energies here are r²SCAN's as relaxed, before the final single points, and energies count from form A. A letter stands for all of a form's copies by symmetry, and a hop may be taken either way. Up to five of the lowest forms are listed, with those on the path. Other atoms than those named may lie well off their sites.", "forms": {"A": {"r2SCAN_energy_eV": 0.0, "is": "B on a site of O, with a displaced O atom 1.4 Å from it. Nearest to the guest are 1 O at 1.36 Å."}, "B": {"r2SCAN_energy_eV": 0.1, "is": "B on a site of O, with a displaced O atom 1.4 Å from it. Nearest to the guest are 1 O at 1.35 Å."}, "C": {"r2SCAN_energy_eV": 0.4, "is": "B on a site of O, with a displaced O atom 1.3 Å from it. Nearest to the guest are 1 O at 1.34 Å."}, "D": {"r2SCAN_energy_eV": 0.53, "is": "B on a site of O, with a displaced O atom 1.4 Å from it. Nearest to the guest are 1 O at 1.36 Å."}, "E": {"r2SCAN_energy_eV": 0.59, "is": "B on a site of O, with a displaced O atom 1.4 Å from it. Nearest to the guest are 1 O at 1.35 Å."}, "F": {"r2SCAN_energy_eV": 0.99, "is": "B between the sites. Nearest to the guest are 1 O at 1.42 Å."}, "G": {"r2SCAN_energy_eV": 1.16, "is": "B between the sites. Nearest to the guest are 1 O at 1.43 Å."}, "H": {"r2SCAN_energy_eV": 1.19, "is": "B between the sites. Nearest to the guest are 2 O at 1.47 Å."}}, "hops": [{"hop": 1, "between": ["F", "C"], "largest_moves": "B by 1.7 Å, O by 1.6 Å and O by 1.1 Å", "r2SCAN_energies_along_it_eV": [0.99, 1.36, 1.06, 0.67, 0.53, 0.52, 0.4]}, {"hop": 2, "between": ["G", "F"], "largest_moves": "O by 1.0 Å", "r2SCAN_energies_along_it_eV": [1.16, 1.18, 1.13, 1.04, 0.99]}, {"hop": 3, "between": ["G", "H"], "largest_moves": "B by 0.7 Å", "r2SCAN_energies_along_it_eV": [1.16, 1.26, 1.61, 1.28, 1.19], "is_the_highest": true}], "a_sequence_of_hops_that_repeats": [1, 2, 3, 3, 2, 1], "at_the_highest_saddle": "Nearest to the guest are 1 O at 1.39 Å and 1 O at 2.01 Å.", "in_HSE06": "Its value is from another path than this one, which comes close in r²SCAN."}, "other_spins_with_energies_over_this_lowest_form": [{"unpaired_electrons": 0, "is_a_closed_shell": true, "lowest_form_eV": {"r2SCAN": 0.31, "HSE06": 0.27}, "top_of_its_path_eV": {"r2SCAN": 1.32, "HSE06": 1.39}}], "r2SCAN_as_relaxed_by_sites_in_the_supercell_eV": {"90": 1.56, "240": 1.61, "90, for the larger cell's form and saddle": 1.56}, "structures": {"about": "The cells are the host's r²SCAN ones. The atoms are those within 4.5 Å of the guest, in Å from it, as r²SCAN relaxed them. The saddle needn't lie beside the lowest form.", "space_group": "P-3m1 (164)", "conventional_cell_ang": [[3.936, 0.0, 0.0], [-1.968, 3.408, 0.0], [0.0, 0.0, 6.124]], "supercell_ang": [[15.743, 0.0, 0.0], [-7.872, 13.634, 0.0], [0.0, 0.0, 18.372]], "lowest_form": ["B 0.00 0.00 0.00", "O 0.00 1.31 -0.36", "La -1.99 -1.03 1.53", "La 2.00 -1.03 1.53", "La 0.00 -2.18 -1.69", "La -1.99 1.31 -1.73", "La 2.00 1.31 -1.73", "La 0.00 2.53 1.61", "O 0.00 -2.19 2.20", "O -1.99 1.30 2.16", "O 1.99 1.30 2.15", "O -1.96 -0.99 -2.39", "O 1.97 -0.99 -2.39", "O 0.00 2.53 -2.54", "O -1.98 -3.28 -0.09", "O 1.99 -3.28 -0.10", "O -3.97 0.15 -0.12", "O 3.97 0.15 -0.12", "O -2.03 3.69 -0.09", "O 2.03 3.69 -0.09"], "highest_saddle": ["B 0.00 0.00 0.00", "O 1.19 -0.45 0.56", "O -0.52 -1.72 -0.90", "La 1.56 -0.55 -1.95", "La -0.62 -1.87 1.64", "O 1.65 1.82 -1.08", "La 1.53 1.84 1.46", "O -2.63 -0.66 0.92", "La -2.40 -0.55 -1.56", "O -0.47 2.95 0.84", "La -2.34 1.61 1.41", "La -0.44 2.71 -1.59", "O -0.52 0.61 3.08", "O -2.51 1.73 -1.01", "O -0.50 0.59 -3.25", "La 3.31 -1.66 1.37", "O 3.46 -1.66 -1.05", "O -0.54 -4.07 0.84", "La -0.45 -3.94 -1.61", "O 1.48 -2.79 2.94", "O 3.31 0.55 2.88"]}, "notes_on_the_results": {"doubts": ["If the spin changes on the way, to 0 unpaired electrons, the barrier in r²SCAN could be as low as 1.32 eV. The crossing between the spins wasn't calculated.", "If the spin changes on the way, to 0 unpaired electrons, the barrier in HSE06 could be as low as 1.39 eV. The crossing between the spins wasn't calculated."]}, "warnings_in_any_run_including_those_set_aside": {"cutoff_below_recommended": "The cutoff of 420 eV is below the recommended 500 eV.", "changed_spin": "The magnetic moment of an atom or the cell changed by 0.0 Bohr magnetons between two SCF runs.", "lost_moment": "An atom or the cell lost its initial magnetic moment.", "neb_end_point": "The last end point is at least 0.013 eV higher than another geometry on the same side of the energy maximum, so the barrier from this end point is underestimated.", "neb_electronic_states": "The barrier may be based on energies from two different electronic states.", "barrier_in_doubt": "The path is highest at an end point, so it has no barrier, to the accuracy of force_tolerance."}, "run_times": ["a first look at one charge, with several r²SCAN relaxations side by side, in our DFT code (91 atoms): 454 s on 16 vCPUs (AMD EPYC).", "a stretch of the search, which is many r²SCAN relaxations and elastic bands, in our DFT code, 25 runs (91 to 241 atoms): 682 to 7,042 s each on 16 vCPUs (AMD EPYC).", "r²SCAN single point, in our DFT code, 6 runs (91 atoms): 20 to 40 s each on 16 vCPUs (AMD EPYC).", "a stretch of the search, which is many r²SCAN relaxations and elastic bands, in our DFT code, 3 runs (241 atoms): 6,147 to 8,400 s each on 32 vCPUs (AMD EPYC).", "r²SCAN single point, at the higher cutoff and on the finer mesh, in our DFT code, 10 runs (241 atoms): 132 to 419 s each on 16 vCPUs (AMD EPYC).", "relaxations in r²SCAN and then in HSE06, in our DFT code, 4 runs (91 atoms): 153 to 316 s each on 16 vCPUs (AMD EPYC).", "elastic bands in r²SCAN and then in HSE06, with their ends' relaxations, in our DFT code, 6 runs (91 atoms): 599 to 3,683 s each on 16 vCPUs (AMD EPYC).", "HSE06 single point, in our DFT code, 2 runs (91 atoms): 100 to 204 s each on 16 vCPUs (AMD EPYC).", "r²SCAN single points that test a closed shell against spin-polarised states, in our DFT code (241 atoms): 577 s on 16 vCPUs (AMD EPYC).", "r²SCAN and HSE06 single points that test a closed shell against spin-polarised states, in our DFT code, 2 runs (91 atoms): 512 to 695 s each on 16 vCPUs (AMD EPYC)."]}